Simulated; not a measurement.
{"formula": "Bi0.5Sb0.5O2", "space_group": "C2/c", "property": "random alloy", "of": {"alloy": "Bi1-xSbxO2", "x": 0.5}, "method": {"name": "r²SCAN on a special quasirandom cell of 120 atoms, at 0 K and without the entropy of mixing; the gap is HSE06's without spin–orbit coupling, self-consistent on one k-point, plus what a dense mesh adds in the end members, and with degenerate band edges averaged", "program": "The DFT code, and icet 4.0 for the arrangement", "known_error": "In our tests on 31 oxides and halides of Zn, Cd, Ga, In, Ge, Sn or Sb, HSE06's gap was nearly always narrower than the measured one, by 0.55 eV on average."}, "notes": ["The distances are means over each shared site's 4 or 6 nearest atoms.", "Bi is spread evenly over 2 kinds of site, though real atoms may prefer one.", "The formation energy is relative to rhombohedral Bi, rhombohedral Sb and O₂ molecules.", "Coordinates of k are in the reciprocal axes of the conventional cell."], "caution": "Some of these results are doubtful; see the notes after them.", "values": {"band_gap_eV": 2.19, "band_gap_with_spin_orbit_eV": 2.18, "gap_type": null, "bowing_at_this_x_eV": null, "end_members_gaps_in_this_structure_eV": {"BiO2": 2.35, "SbO2": 3.52}, "mixing_energy_meV_per_atom": 2.6, "interaction_parameter_eV_per_shared_site": 0.031, "formation_energy_eV_per_atom": -1.297, "density_g_per_cm3": 8.02, "volume_Å3_per_atom": 13.63, "volume_above_vegards_law_percent": 0.4, "mean_nearest_neighbour_distances_Å": {"Bi–O": 2.16, "Sb–O": 2.04}}, "structure": {"cell": {"a": 12.3, "b": 4.998, "c": 5.52, "beta": 105.43}, "sites": [[{"Bi": 0.5, "Sb": 0.5}, "4c", 0.25, 0.25, 0], [{"Bi": 0.5, "Sb": 0.5}, "4e", 0, 0.2199, 0.25], ["O", "8f", 0.0934, 0.0868, 0.9687], ["O", "8f", 0.1864, 0.4455, 0.6682]], "relaxed_in": "r²SCAN", "starting_structure": "one between the relaxed BiO2 and SbO2, both begun in the structure of BiO2, which is a measured one from the Crystallography Open Database"}, "ground_state": {"method": "r²SCAN", "program": "dft", "energy_above_hull_meV_per_atom": 219}, "notes_on_the_results": {"notes": ["The valence top has only 42% of its weight near k = (0.33, 0, 0.17), unlike an end member's, so the gap counts as neither direct nor indirect. It may be narrower in a larger cell.", "The bowing has no value, since a band edge is unlike the end members'. Taken as they stand, the gaps would give 3.33 eV.", "That figure is of the gap from near k = (0.33, 0, 0.17) to near k = (0.63, 0, 0.03), which is 2.49 eV in BiO2 and 3.55 in SbO2.", "Among measured and predicted phases the hull is of BiSbO4 (C2/c), and lies 216 meV per atom below the end members in this structure, from which the mixing energy is taken.", "The structure is the supercell's average, in BiO2's symmetry, and the atoms lie up to 0.17 Å from its sites. A learned potential took the relaxation's first steps, and DFT finished it.", "The crystal lies 219 meV per atom above another structure of this formula, a measured one (COD 1558107) in space group C2/c. That structure has a formation energy of −1.516 eV per atom and 13.1 Å³ per atom, and is listed with 12 atoms in its primitive cell. On its own mesh of k-points, that structure's gap is 3.4 eV in r²SCAN."]}, "run_times": {"this_property": ["r²SCAN single point, 8 runs (12 atoms): from 3 s (36 k-points) to 19 s (245 k-points) on 4 vCPUs, summing to 96 s.", "r²SCAN relaxation, 3 runs (12 atoms): from 14 s to 17 s (both of those: 60 k-points, 8 steps) on 4 vCPUs (AMD EPYC), summing to 46 s.", "r²SCAN relaxation (120 atoms, 2×2×2 k-mesh, 6 steps): 2.2 min on 16 vCPUs (AMD EPYC).", "r²SCAN single point with band energies, 6 runs (12 atoms): from 5 s (60 k-points, bands at 17 k-points) to 16 s (60 k-points, bands at 33 k-points) on 4 vCPUs, summing to 62 s.", "r²SCAN single point with band energies (12 atoms, 60 k-points, bands at 43 k-points): 3 s on one H100 GPU.", "r²SCAN single point with band energies, 2 runs: 11 s (12 atoms, 60 k-points, bands at 134 k-points) and 58 s (120 atoms, 1 k-point, bands at 6 k-points) on 16 vCPUs (AMD EPYC).", "r²SCAN+SOC single point with band energies, 3 runs (12 atoms): from 13 s (36 k-points, bands at 13 k-points) to 26 s (10 k-points, bands at 5 k-points) on 4 vCPUs (AMD EPYC), summing to 53 s.", "The learned potential PET-MAD, first guess at the structure, which DFT may not use (12 atoms): 10 s on 4 vCPUs (Intel Xeon).", "The learned potential PET-MAD, relaxations of the shaken end members, with the choice of their supercell (120 atoms): 46 s on 4 vCPUs (Intel Xeon).", "HSE06 single point with band energies, 4 runs (12 atoms, bands at 5 k-points): from 25 s (60 k-points) to 27 s (10 k-points) on 16 vCPUs (AMD EPYC), summing to 1.7 min.", "icet and the learned potential PET-MAD, search for a special quasirandom structure, and its relaxation to start DFT from (120 atoms): 54 s on 4 vCPUs (Intel Xeon).", "HSE06 single point with unfolded bands (120 atoms, 1 k-point, bands at 5 k-points): 58 min on 16 vCPUs (AMD EPYC).", "Together these used 17 vCPU-hours and 3 s of an H100.", "Of these, the runs added for a random alloy's supercell (methods run: r²SCAN, a learned potential, HSE06, r²SCAN+SOC) used 17 vCPU-hours and 3 s of an H100.", "A calculation may also rest on runs that weren't added for it.", "Its runs, timed or not, include those on its pure end members."]}}